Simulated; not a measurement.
{"formula": "Ca2AuZn7", "space_group": "P-4m2", "property": "optical response and colour of a metal", "method": {"name": "r²SCAN", "program": "dft", "known_error": "In our tests on 21 metals, its reflectance near 633 nm missed the measured one by 4 percentage points in the median, but by 19 to 28 in copper, TiN and AuAl₂, and in an earlier test by 38 in VN."}, "notes": ["The spectrum is that of independent particles, without local fields or spin–orbit coupling. The free electrons' damping isn't calculated, but taken as 0.1 eV. The transitions between bands are smeared by 0.1 eV, and their lifetimes, which would smooth peaks and dips, are left out.", "A reflectance is a flat surface's at normal incidence, and the colour is that of its mirror reflection in daylight. They and ε are means over polarisations. The film is free-standing and has that mean ε, and the sunlight is AM1.5G. The sphere is far smaller than the wavelength, and a value for a range is a mean over photon energy.", "The lowest plasmon is taken as the first energy at which ε₁ rises through zero with an ε₂ under 2, or under 5 if that zero is sharp. The strongest peak of energy loss can lie far higher. Over 8 eV ε₁ often grazes zero, so the plasmon can be many eV wide, and another zero could have counted. Its energy hasn't been tested against measurement."], "structure": {"cell": {"a": 4.146, "c": 10.918}, "sites": [["Ca", "2g", 0, 0.5, 0.2538], ["Au", "1a", 0, 0, 0], ["Zn", "1b", 0.5, 0.5, 0], ["Zn", "1c", 0.5, 0.5, 0.5], ["Zn", "1d", 0, 0, 0.5], ["Zn", "2g", 0, 0.5, 0.6328], ["Zn", "2g", 0, 0.5, 0.8583]], "relaxed_in": "r²SCAN", "starting_structure": "a calculated one from the Alexandria database"}, "values": {"unscreened_plasma_energy_of_free_electrons_eV": 6.25, "least_unscreened_plasma_energy_over_polarisations_eV": 5.0, "polarisation_of_plasmon_and_onset": "across c", "lowest_plasmon_eV": 10.7, "interband_onset_eV": null, "reflectance_percent": {"450 nm": 69, "550 nm": 82, "633 nm": 83, "650 nm": 82}, "permittivity_at_633_nm": {"ε1": -21, "ε2": 11}, "interband_ε2": {"0.5 eV": 121, "0.75 eV": 56, "1 eV": 27, "1.25 eV": 19, "1.5 eV": 19, "2 eV": 9.1, "3 eV": 4.3, "5 eV": 5.2}, "plasmonic_quality_−ε1/ε2_at_633_nm": 1.9, "colour_CIELAB": {"L*": 92, "a*": -2, "b*": 9, "C*": 9}, "sunlight_absorbed_by_an_opaque_piece_percent": 20, "daylight_through_a_10_nm_film_percent": 37, "width_of_hyperbolic_range_eV": 0.0, "absorption_of_a_small_sphere_in_water_um2_per_um3": {"400 to 700 nm": 27, "700 to 1350 nm": 2.7}, "mean_interband_ε2_from_800_to_2500_nm": 40}, "ground_state": {"method": "r²SCAN", "program": "dft", "energy_above_hull_meV_per_atom": 60, "magnetic_order": "none"}, "notes_on_the_results": {"notes": ["The free electrons' plasma energy is 6.25 eV (6.8 across c and 5.0 along c). The plasmon is given for light polarised across c, where the crystal conducts best. With the transitions between bands, the lowest plasmon lies at 10.70 eV, where that polarisation's ε₁ rises through zero and ε₂, with the free electrons' part, is 0.78.", "Up to 8 eV, the mean ε₂ of the transitions between bands has a local peak of 6.5 at 3.8 eV. For light polarised across c, the ε₂ of the transitions between bands is already over 1 at 0.3 eV, the lowest energy that is looked at, so no onset is given. A clear window, in which it stays under 1 just above the plasmon, is looked for only where the plasmon lies under 5 eV.", "At 633 nm, depending on the polarisation, it reflects 84% across c and 82% along c, a contrast of 2 points.", "Between 0.5 and 5 eV, a small sphere of it in water absorbs with its most prominent peak at 3.12 eV, where its cross-section for each volume is 70 μm² per μm³ and ε is −2.0 + 4.0i for the polarisation that absorbs most. By 5 eV that cross-section has risen further, to 101. The sphere's plasmon needs ε₁ near −3.5 and a small ε₂.", "From 3.56 eV to 3.63 eV, ε₁ is negative for one polarisation and positive for another. But to count as hyperbolic it has to be larger in size than ε₂ in both, and no such range is 0.05 eV wide. Within that stretch it comes nearest at 3.60 eV, where ε is −2.5 + 5.7i across c and 0.10 + 6.8i along c."]}, "run_times": {"this_property": ["r²SCAN single point with independent-particle optics (10 atoms, 324 k-points, 162-point k-mesh for the optics, 131 bands, k·p interpolation between the k-points): 2.0 min on 4 vCPUs (AMD EPYC)."]}}